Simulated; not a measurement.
{"material": "amorphous Ta₈₂Al₁₈ oxide", "family": "amorphous high-κ oxides", "design": {"base": "Ta", "second": "Al", "second_percent": 18, "third": null, "third_percent": 0, "fourth": null, "fourth_percent": 0, "nitrogen": 0}, "nominal_atomic_percent": {"Al": 5.42, "O": 69.88, "Ta": 24.7}, "method": "One cell of this glass, which learned potentials quenched from the melt and DFT then relaxed. One cell's values scatter about the glass's. Springs kept the hot anions from pairing. So fast a quench leaves more disorder than a real glass has, and the composition may really crystallise or unmix. VASP then calculated the cells in r²SCAN+rVV10 at one k-point, without spin. A cell counts as relaxed if no force is over 0.15 eV/Å. A learned potential proposes how the ions follow a strain or a field, and directions in which it slides are pinned. That can leave one cell's modulus a fifth too high. The moduli are Voigt's averages, an upper bound. Neighbours are counted within 1.32 times the cation's usual distance to its three nearest anions, and their means are over the cations. The mean bond length averages each kind of bond's median. The formation energy is from the elements' crystals and molecules, whose runs had their own cutoff and k-meshes, with no correction. The electrons' responses are plain r²SCAN's. The spectrum is of independent electrons on a finer mesh, with the empty bands raised by HSE06's shift. Tauc's line is fitted where α is 30,000 to 200,000 per cm, and no gap is given where it ends well below the cells' lowest transitions. The index is at 633 nm, from ε∞ in a finite field, with that spectrum's dispersion.", "check_against_measurements": {"summary": "Against measurements on dense films and bulk glasses of oxides and oxynitrides, this method's mean error, and its root-mean-square error in a change, were: density 1% low and 5% (45 cases); Young's modulus 18% low and 21% (29 cases); index 1% high and 3% (34 cases); dielectric constant κ 3% low and 37% (76 cases); Tauc gap 13% low and 23% (31 cases, and 1 with no value). Over amorphous materials of all sorts, they were 1% high and 2% for 50 bond lengths, and 1% high and 13% for 53 coordination numbers. No formation energy or thermal conductivity was compared.", "properties": {"density": {"bar": "met", "least_change_taken_as_resolved": "12%"}, "Young's modulus": {"bar": "missed, with an error in a change of 21% (23% among films), against a bar of 11% and 64% for predicting no change", "least_change_taken_as_resolved": "26%"}, "refractive index": {"bar": "missed, with an error in a change of 4.1% among films, against a bar of 3.5% and 19% for predicting no change", "least_change_taken_as_resolved": "7%"}, "dielectric constant κ": {"bar": "missed, with an error in a change of 37% (45% among films), against a bar of 15% and 90% for predicting no change", "least_change_taken_as_resolved": "57%"}, "Tauc gap": {"bar": "missed, with an error in a change of 23%, against a bar of 9% and 39% for predicting no change", "least_change_taken_as_resolved": "26%"}, "mean bond length": {"bar": "missed, with an error in a change of 2.7% among films, against a bar of 2% and 22% for predicting no change", "least_change_taken_as_resolved": "4%"}, "mean coordination number": {"bar": "missed, with an error in a change of 13% (15% among films), against a bar of 10% and 69% for predicting no change", "least_change_taken_as_resolved": "17%"}}}, "atoms_in_the_cell": {"Al": 5, "O": 70, "Ta": 25}, "density_g_per_cm3": 6.9, "youngs_modulus_gpa": 85.449, "mean_coordination": 5.4, "mean_bond_length_angstrom": 1.936, "formation_energy_ev_per_atom": -3.031, "static_dielectric_constant": 14.377, "refractive_index": 2.015, "tauc_gap_ev": 4.774, "bulk_modulus_gpa": 67.906, "shear_modulus_gpa": 33.113, "electronic_dielectric_constant": 3.905, "hse06_gap_between_levels_at_gamma_ev": 4.909, "failures": [], "structure_from_the_learned_potential": {"cubic_cell_side_angstrom": 11.237, "positions_angstrom": {"Al": [[9.964, 0.016, 1.047], [6.779, 10.497, 1.318], [0.496, 2.094, 6.83], [1.574, 10.163, 2.341], [8.29, 4.394, 4.564]], "O": [[7.873, 9.362, 8.96], [1.097, 8.671, 1.535], [7.361, 2.506, 2.418], [7.884, 5.406, 8.436], [7.359, 5.054, 3.149], [2.501, 9.521, 6.905], [2.816, 3.78, 10.139], [5.77, 4.58, 0.007], [2.578, 7.04, 8.41], [1.004, 0.579, 6.112], [2.901, 0.544, 10.311], [9.129, 5.987, 4.69], [5.292, 4.877, 7.433], [7.646, 0.128, 4.485], [10.317, 8.474, 4.962], [4.596, 2.25, 8.127], [6.24, 1.374, 6.026], [9.723, 3.64, 9.528], [5.118, 1.24, 3.49], [0.307, 3.365, 3.185], [1.558, 2.11, 8.25], [0.766, 5.826, 2.763], [0.632, 6.786, 0.048], [7.577, 6.095, 0.596], [4.454, 9.708, 9.269], [3.204, 10.367, 1.745], [5.052, 3.654, 2.136], [9.822, 0.91, 10.755], [1.059, 3.41, 5.817], [3.907, 0.588, 5.654], [2.047, 9.072, 10.305], [10.057, 1.719, 1.934], [1.504, 10.011, 4.032], [9.119, 2.884, 4.345], [2.921, 4.404, 3.85], [4.748, 2.331, 10.673], [7.51, 4.019, 6.137], [5.952, 10.068, 6.513], [4.524, 8.602, 0.731], [0.597, 0.167, 1.567], [8.791, 7.577, 2.414], [7.769, 8.801, 4.589], [0.814, 6.183, 5.355], [6.683, 6.517, 5.478], [10.055, 0.012, 3.985], [2.991, 7.632, 2.898], [0.46, 2.882, 0.347], [10.026, 2.385, 7.162], [10.045, 9.489, 0.706], [4.748, 3.316, 5.096], [0.076, 7.835, 7.48], [5.973, 7.736, 8.138], [7.563, 2.483, 11.043], [4.17, 9.705, 4.41], [2.811, 2.852, 1.526], [2.301, 1.562, 3.477], [5.828, 7.441, 2.972], [8.29, 0.004, 1.742], [11.161, 9.492, 9.228], [9.656, 7.719, 10.192], [7.196, 8.997, 0.477], [6.495, 0.237, 9.055], [8.828, 7.5, 7.148], [5.957, 10.151, 2.842], [5.48, 11.119, 0.259], [3.157, 5.67, 0.895], [10.08, 5.108, 6.951], [9.035, 4.066, 1.063], [7.171, 2.848, 8.3], [9.48, 10.186, 6.929]], "Ta": [[8.45, 7.692, 0.574], [1.201, 4.562, 4.394], [6.351, 1.931, 9.749], [1.797, 6.769, 1.652], [0.996, 2.086, 2.039], [4.484, 8.785, 2.65], [5.751, 3.024, 6.632], [9.849, 2.734, 11.16], [4.007, 4.049, 0.425], [7.168, 4.186, 1.359], [2.372, 10.765, 5.481], [8.992, 3.817, 7.781], [6.602, 6.16, 7.351], [0.192, 8.595, 10.983], [9.21, 10.004, 5.064], [7.468, 7.116, 3.82], [9.518, 8.796, 8.324], [6.074, 9.672, 8.296], [10.409, 6.8, 5.998], [1.749, 8.545, 8.332], [8.616, 1.422, 3.302], [3.932, 2.696, 3.408], [5.584, 11.112, 4.769], [3.06, 2.132, 9.286], [3.89, 10.225, 11.074]]}}, "structure_relaxed_by_dft": {"cubic_cell_side_angstrom": 11.162, "positions_angstrom": {"Al": [[9.886, 0.011, 1.04], [6.708, 10.465, 1.3], [0.445, 2.049, 6.78], [1.546, 10.083, 2.341], [8.233, 4.378, 4.541]], "O": [[7.809, 9.271, 8.93], [1.051, 8.596, 1.552], [7.332, 2.515, 2.405], [7.83, 5.354, 8.429], [7.315, 5.034, 3.129], [2.535, 9.465, 6.858], [2.777, 3.824, 10.034], [5.765, 4.538, 11.078], [2.594, 6.988, 8.378], [0.965, 0.549, 6.057], [2.801, 0.557, 10.31], [9.082, 5.958, 4.651], [5.222, 4.832, 7.42], [7.622, 0.143, 4.462], [10.278, 8.41, 4.927], [4.525, 2.209, 8.08], [6.219, 1.35, 6.003], [9.705, 3.624, 9.447], [5.147, 1.256, 3.443], [0.321, 3.298, 3.173], [1.489, 2.077, 8.205], [0.687, 5.76, 2.768], [0.653, 6.725, 0.028], [7.499, 6.082, 0.617], [4.366, 9.671, 9.173], [3.173, 10.294, 1.746], [5.054, 3.672, 2.084], [9.768, 0.872, 10.655], [1.039, 3.361, 5.785], [3.894, 0.616, 5.616], [2.061, 9.024, 10.283], [10.002, 1.728, 1.894], [1.449, 9.895, 4.019], [9.08, 2.882, 4.352], [2.921, 4.387, 3.827], [4.665, 2.31, 10.616], [7.436, 4.03, 6.116], [5.931, 9.951, 6.443], [4.481, 8.539, 0.709], [0.583, 0.141, 1.531], [8.759, 7.544, 2.394], [7.725, 8.774, 4.546], [0.871, 6.156, 5.355], [6.63, 6.499, 5.446], [10.022, 0.015, 3.898], [2.946, 7.568, 2.928], [0.504, 2.835, 0.299], [9.899, 2.305, 7.099], [9.937, 9.405, 0.715], [4.752, 3.305, 5.042], [0.09, 7.781, 7.453], [5.896, 7.649, 8.128], [7.537, 2.435, 10.977], [4.105, 9.67, 4.376], [2.817, 2.855, 1.513], [2.345, 1.489, 3.42], [5.786, 7.383, 2.936], [8.218, 0.033, 1.727], [11.131, 9.447, 9.172], [9.609, 7.667, 10.112], [7.122, 8.97, 0.465], [6.457, 0.213, 8.946], [8.768, 7.437, 7.114], [5.909, 10.08, 2.822], [5.44, 11.098, 0.217], [3.153, 5.668, 0.911], [10.016, 5.043, 6.886], [9.002, 4.068, 1.031], [7.1, 2.813, 8.272], [9.43, 10.147, 6.892]], "Ta": [[8.391, 7.678, 0.561], [1.199, 4.531, 4.379], [6.279, 1.874, 9.719], [1.758, 6.706, 1.68], [1.014, 2.056, 2.004], [4.44, 8.712, 2.629], [5.691, 2.998, 6.617], [9.799, 2.701, 11.074], [3.993, 4.062, 0.38], [7.13, 4.18, 1.326], [2.368, 10.691, 5.419], [8.91, 3.768, 7.734], [6.554, 6.098, 7.316], [0.188, 8.529, 10.917], [9.182, 9.95, 5.018], [7.432, 7.072, 3.795], [9.466, 8.757, 8.267], [6.017, 9.578, 8.235], [10.364, 6.744, 5.973], [1.779, 8.502, 8.291], [8.583, 1.431, 3.288], [3.941, 2.688, 3.353], [5.56, 11.042, 4.745], [2.982, 2.134, 9.249], [3.82, 10.166, 10.99]]}}, "run_times": ["melt and quench on the learned potential PET-MAD-S 1.6 (with VASP's single points, to correct its pressure), 5 runs (99 to 100 atoms): 6,946 to 9,806 s each on 4 vCPUs (AMD EPYC).", "r²SCAN+rVV10 relaxation in VASP, 6 runs (99 to 100 atoms): 428 to 1,641 s each on 16 vCPUs (AMD EPYC, Intel Xeon).", "r²SCAN response to a field in VASP, 4 runs (99 to 100 atoms): 1,171 to 2,159 s each on 16 vCPUs (AMD EPYC, Intel Xeon).", "r²SCAN+rVV10 force constants in VASP, 4 runs (99 to 100 atoms): 468 to 894 s each on 16 vCPUs (AMD EPYC, Intel Xeon).", "r²SCAN+rVV10 elastic constants in VASP, 6 runs (99 to 100 atoms): 626 to 1,293 s each on 16 vCPUs (AMD EPYC, Intel Xeon).", "HSE06 levels in VASP, 4 runs (99 to 100 atoms): 209 to 467 s each on 16 vCPUs (AMD EPYC).", "r²SCAN optical spectrum in VASP, 4 runs (99 to 100 atoms): 417 to 936 s each on 16 vCPUs (AMD EPYC, Intel Xeon).", "melt and quench on the learned potential PET-MAD-S 1.6 (99 atoms): 3,576 s on 4 vCPUs (Intel Xeon)."]}